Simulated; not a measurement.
{"material": "Be(0001) on MoSi₂(101) (molybdenum disilicide structure)", "family": "metal films on silicides and a germanide", "design": {"metal": "Be(0001)", "substrate": "MoSi2(101)"}, "interface": "Be(0001) on MoSi₂(101) (molybdenum disilicide structure)", "metal_structure": "hcp", "model": "A clean film on a clean face, at 0 K. It is strained to a common cell with at least six of its atoms to a layer, and never to a smaller one or a multiple of that, even where the two lattices match, so it usually meets the face at many different sites. The work of adhesion is the work to part them, or twice the metal's surface energy if that is less. The contact angle follows from it by the Young–Dupré equation.", "method": "r²SCAN+rVV10 with PAW at 450 eV, in the DFT code. The learned potential PET-MAD searched for the face's reconstruction and the film's placing, and DFT relaxed the lowest that it found, with the ceramic's lower half held and the film's outer layers rigid. There is no dipole correction. Each material's crystal and surface energy, and an insulator's band edges, were calculated once beforehand, and aren't among this design's timed runs.", "check_against_measurements": {"summary": "No measurement of wetting was found for these crystals, so the values are unchecked. On insulating oxides and halides, the same method's changes were 0.73 J/m² off, against 0.84 for predicting none.", "properties": {}}, "work_of_adhesion_J_per_m2": 2.9, "work_to_part_J_per_m2": 2.9, "work_to_part_before_sides_relax_J_per_m2": 3.33, "work_to_part_by_PET_MAD_J_per_m2": 2.35, "given_back_as_sides_relax_J_per_m2": {"film": 0.3, "ceramic": 0.12}, "contact_angle_degrees": 63, "metal_surface_energy_J_per_m2": 1.99, "ceramic_surface_energy_mean_of_both_faces_J_per_m2": 2.61, "first_layer_above_highest_ceramic_atom_angstrom": 1.74, "first_layer_to_nearest_ceramic_atom": {"Be–Si": {"least_angstrom": 2.12, "mean_angstrom": 2.3, "film_atoms": 12, "film_atoms_near_the_least": 10, "near_means_within_angstrom": 0.35}, "Be–Mo": {"least_angstrom": 2.63, "mean_angstrom": 2.9, "film_atoms": 12, "film_atoms_near_the_least": 8, "near_means_within_angstrom": 0.35}}, "in_the_top_angstrom_of_a_cell_of_the_bare_face": "1 Si and 1 Mo", "area_angstrom2": 54.0, "film_principal_strains": [0.0183, -0.0017], "angle_as_laid_between_film_shortest_in_plane_bond_and_face_shortest_repeat_degrees": 8.8, "k_mesh": [6, 2, 1], "crystals": ["MoSi₂ is indexed in I4/mmm, with a = 3.197 Å, c = 7.811 Å, as DFT relaxed it. It started from the Crystallography Open Database's entry 1010282, which PET-MAD relaxed first."], "structure_relaxed_by_PET_MAD": {"cell_angstrom": [[-3.38, 2.989, 0.0], [-7.909, -8.968, 0.0], [0.0, 0.0, 25.647]], "elements": ["Si", "Si", "Si", "Si", "Mo", "Mo", "Mo", "Mo", "Si", "Si", "Si", "Si", "Si", "Si", "Si", "Si", "Mo", "Mo", "Mo", "Mo", "Si", "Si", "Si", "Si", "Si", "Si", "Si", "Si", "Mo", "Mo", "Mo", "Mo", "Si", "Si", "Si", "Si", "Be", "Be", "Be", "Be", "Be", "Be", "Be", "Be", "Be", "Be", "Be", "Be", "Be", "Be", "Be", "Be", "Be", "Be", "Be", "Be", "Be", "Be", "Be", "Be", "Be", "Be", "Be", "Be", "Be", "Be", "Be", "Be", "Be", "Be", "Be", "Be", "Be", "Be", "Be", "Be", "Be", "Be", "Be", "Be", "Be", "Be", "Be", "Be"], "positions_angstrom": [[-10.069, -4.731, 5.5], [-5.556, -4.731, 5.5], [-3.292, 1.248, 5.5], [-4.424, -1.742, 5.5], [-7.851, -3.863, 6.389], [-6.719, -0.874, 6.389], [-8.983, -6.853, 6.389], [-2.206, -0.874, 6.389], [-6.771, -5.981, 7.295], [-5.639, -2.992, 7.295], [-11.284, -5.981, 7.295], [-4.507, -0.002, 7.295], [-9.02, -5.129, 8.276], [-7.888, -2.14, 8.276], [-2.243, 0.85, 8.276], [-3.375, -2.14, 8.276], [-6.761, -4.276, 9.281], [-5.628, -1.287, 9.281], [-7.893, -7.266, 9.281], [-4.496, 1.703, 9.281], [-9.026, -3.427, 10.274], [-4.496, -3.432, 10.282], [-10.171, -6.389, 10.272], [-3.394, -0.419, 10.297], [-7.862, -5.555, 11.197], [-6.702, -2.627, 11.194], [-1.104, 0.448, 11.183], [-5.598, 0.411, 11.227], [-6.779, -7.668, 12.249], [-5.582, -4.773, 12.221], [-3.435, 1.346, 12.222], [-4.445, -1.754, 12.318], [-7.842, -3.871, 13.017], [-3.343, -3.967, 12.971], [-9.106, -6.796, 12.964], [-2.287, -0.728, 12.984], [-10.584, -8.054, 14.686], [-12.32, -6.592, 14.788], [-12.819, -8.709, 14.463], [-13.499, -10.804, 14.748], [-14.648, -7.256, 14.84], [-15.256, -9.29, 14.896], [-15.654, -11.4, 14.73], [-16.135, -14.033, 14.866], [-17.49, -10.094, 14.7], [-17.671, -12.347, 14.5], [-18.127, -14.809, 14.694], [-19.729, -13.293, 14.909], [-11.104, -6.725, 16.547], [-12.809, -5.252, 16.575], [-13.322, -7.447, 16.58], [-13.824, -9.604, 16.573], [-11.641, -8.914, 16.524], [-15.539, -8.119, 16.603], [-16.017, -10.378, 16.581], [-16.415, -12.648, 16.538], [-14.305, -11.858, 16.526], [-18.121, -11.196, 16.539], [-18.5, -13.447, 16.572], [-16.875, -14.958, 16.6], [-10.763, -7.94, 18.362], [-12.454, -6.446, 18.362], [-12.927, -8.688, 18.362], [-13.4, -10.93, 18.362], [-14.617, -7.193, 18.362], [-15.09, -9.435, 18.362], [-15.563, -11.677, 18.362], [-16.036, -13.92, 18.362], [-17.253, -10.183, 18.362], [-17.726, -12.425, 18.362], [-18.2, -14.667, 18.362], [-19.89, -13.172, 18.362], [-11.169, -6.695, 20.147], [-12.859, -5.2, 20.147], [-13.332, -7.442, 20.147], [-13.806, -9.684, 20.147], [-11.642, -8.937, 20.147], [-15.496, -8.19, 20.147], [-15.969, -10.432, 20.147], [-16.442, -12.674, 20.147], [-14.279, -11.926, 20.147], [-18.132, -11.179, 20.147], [-18.605, -13.421, 20.147], [-16.915, -14.916, 20.147]]}, "structure_relaxed_by_DFT": {"cell_angstrom": [[-3.38, 2.989, 0.0], [-7.909, -8.968, 0.0], [0.0, 0.0, 25.647]], "elements": ["Si", "Si", "Si", "Si", "Mo", "Mo", "Mo", "Mo", "Si", "Si", "Si", "Si", "Si", "Si", "Si", "Si", "Mo", "Mo", "Mo", "Mo", "Si", "Si", "Si", "Si", "Si", "Si", "Si", "Si", "Mo", "Mo", "Mo", "Mo", "Si", "Si", "Si", "Si", "Be", "Be", "Be", "Be", "Be", "Be", "Be", "Be", "Be", "Be", "Be", "Be", "Be", "Be", "Be", "Be", "Be", "Be", "Be", "Be", "Be", "Be", "Be", "Be", "Be", "Be", "Be", "Be", "Be", "Be", "Be", "Be", "Be", "Be", "Be", "Be", "Be", "Be", "Be", "Be", "Be", "Be", "Be", "Be", "Be", "Be", "Be", "Be"], "positions_angstrom": [[-10.069, -4.731, 5.5], [-5.556, -4.731, 5.5], [-3.292, 1.248, 5.5], [-4.424, -1.742, 5.5], [-7.851, -3.863, 6.389], [-6.719, -0.874, 6.389], [-8.983, -6.853, 6.389], [-2.206, -0.874, 6.389], [-6.771, -5.981, 7.295], [-5.639, -2.992, 7.295], [-11.284, -5.981, 7.295], [-4.507, -0.002, 7.295], [-9.02, -5.129, 8.276], [-7.888, -2.14, 8.276], [-2.243, 0.85, 8.276], [-3.375, -2.14, 8.276], [-6.761, -4.276, 9.281], [-5.628, -1.287, 9.281], [-7.893, -7.266, 9.281], [-4.496, 1.703, 9.281], [-9.025, -3.425, 10.269], [-4.502, -3.432, 10.272], [-10.173, -6.388, 10.261], [-3.399, -0.425, 10.284], [-7.881, -5.551, 11.2], [-6.726, -2.612, 11.195], [-1.124, 0.455, 11.186], [-5.615, 0.416, 11.22], [-6.786, -7.663, 12.213], [-5.611, -4.747, 12.203], [-3.438, 1.345, 12.201], [-4.479, -1.741, 12.259], [-7.887, -3.851, 13.007], [-3.359, -3.928, 12.968], [-9.112, -6.786, 12.97], [-2.307, -0.754, 12.97], [-10.607, -8.049, 14.692], [-12.345, -6.58, 14.789], [-12.875, -8.684, 14.583], [-13.538, -10.799, 14.732], [-14.686, -7.245, 14.824], [-15.302, -9.293, 14.906], [-15.685, -11.416, 14.737], [-16.148, -14.03, 14.871], [-17.527, -10.089, 14.701], [-17.714, -12.362, 14.536], [-18.153, -14.794, 14.692], [-19.764, -13.285, 14.925], [-11.125, -6.714, 16.554], [-12.84, -5.243, 16.59], [-13.349, -7.444, 16.58], [-13.849, -9.598, 16.58], [-11.667, -8.902, 16.525], [-15.562, -8.115, 16.619], [-16.033, -10.387, 16.602], [-16.428, -12.653, 16.55], [-14.325, -11.855, 16.532], [-18.137, -11.197, 16.546], [-18.516, -13.437, 16.587], [-16.902, -14.953, 16.621], [-10.782, -7.938, 18.383], [-12.472, -6.444, 18.383], [-12.945, -8.686, 18.383], [-13.418, -10.928, 18.383], [-14.635, -7.191, 18.383], [-15.108, -9.433, 18.383], [-15.581, -11.675, 18.383], [-16.055, -13.917, 18.383], [-17.272, -10.18, 18.383], [-17.745, -12.422, 18.383], [-18.218, -14.665, 18.383], [-19.908, -13.17, 18.383], [-11.187, -6.693, 20.168], [-12.878, -5.198, 20.168], [-13.351, -7.44, 20.168], [-13.824, -9.682, 20.168], [-11.66, -8.935, 20.168], [-15.514, -8.187, 20.168], [-15.987, -10.43, 20.168], [-16.46, -12.672, 20.168], [-14.297, -11.924, 20.168], [-18.15, -11.177, 20.168], [-18.624, -13.419, 20.168], [-16.933, -14.914, 20.168]]}, "run_times": ["search of a film's placings with PET-MAD (84 atoms): 84 s on 16 vCPUs (AMD EPYC).", "r²SCAN+rVV10 relaxation of a slab, 5 runs (36 to 84 atoms): 32 to 159 s each on 16 vCPUs (AMD EPYC, Intel Xeon)."]}